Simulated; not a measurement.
{"formula": "La2Ni3AgAs4", "space_group": "P-4m2", "property": "Bader charges", "method": {"name": "r²SCAN, with Bader's analysis of the density", "program": "our DFT code", "known_error": "In our tests on over 100 crystals, our DFT code's and VASP's mean charges of an element differed by 0.01 e in the median, and by about 0.3 e at most, in perchlorates, where our DFT code's match a calculation with all the electrons."}, "notes": ["Sites are numbered by element in the order of the structure's list, and are given only where an element's atoms differ by 0.05 e or more.", "A Bader charge is not an oxidation state: in a salt it's usually smaller, and in an alloy it also counts how the atoms share the space.", "Our own script averages the atoms' charges, and gives any maximum of the density on a bond between two like atoms of a non-metal or metalloid to those atoms.", "Electrons between the atoms, as in an electride, count as an atom's unless the density has a maximum there."], "values": {"mean_charges_e": {"La": 1.59, "Ni": -0.11, "Ag": -0.11, "As": -0.69}, "charges_of_unlike_sites_e": {"Ni1": -0.07, "Ni2": -0.13, "As1": -0.54, "As2": -0.54, "As3": -0.84}, "mean_basin_volumes_Å3": {"La": 20.9, "Ni": 13.6, "Ag": 17.6, "As": 20.2}}, "structure": {"cell": {"a": 4.325, "c": 9.666}, "sites": [["La", "2g", 0, 0.5, 0.2572], ["Ni", "1a", 0, 0, 0], ["Ni", "2g", 0, 0.5, 0.6064], ["Ag", "1b", 0.5, 0.5, 0], ["As", "1c", 0.5, 0.5, 0.5], ["As", "1d", 0, 0, 0.5], ["As", "2g", 0, 0.5, 0.8545]], "relaxed_in": "r²SCAN", "starting_structure": "a calculated one from the Alexandria database"}, "ground_state": {"method": "r²SCAN", "program": "our DFT code", "energy_above_hull_meV_per_atom": 55, "magnetic_order": "none"}, "run_times": {"this_property": ["Our DFT code, r²SCAN single point with Bader charges (10 atoms, 486 k-points): 82 s on 4 vCPUs (Intel Xeon)."]}}